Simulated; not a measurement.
{"formula": "KMnCrCl5", "space_group": "C2/c", "property": "refractive index and optical absorption", "method": {"name": "r²SCAN+U+rVV10 by independent particles, moved to HSE06's gap, without excitons, local fields, phonons or spin–orbit coupling", "program": "dft", "known_error": "We have no test on magnets, and in our tests on 54 other crystals with direct gaps over 1.2 eV, it missed the refractive index measured below the gap by 3% on average."}, "notes": ["The onsets share the error of HSE06's gap. In our tests on 44 magnetic insulators of 3d metals, HSE06 missed the measured gap, mostly an edge of absorption, by 0.7 eV on average, and was usually too wide.", "Coordinates of k are in the reciprocal axes of the conventional cell.", "The remaining notes are on the crystal's structure and ground state.", "In our tests on five chlorides and bromides, the gap in r²SCAN with a U was up to 1.5 eV too narrow.", "r²SCAN+U+rVV10 can choose the wrong magnetic order, or give one to a crystal that really has none."], "caution": "Some of these results are doubtful; see the notes after them.", "values": {"refractive_index_at_long_wavelengths": 1.7, "electronic_permittivity": 2.88, "refractive_index_at_589_nm": 1.72, "refractive_index_at_589_nm_by_polarisation": {"at 6° from a": 1.69, "along b": 1.72, "nearly perpendicular to the ab plane": 1.75}, "birefringence_at_long_wavelengths": 0.052, "birefringence_at_589_nm": 0.059, "abbe_number": 38, "onset_of_direct_absorption_at_1_per_μm_eV": 4.37, "onset_above_band_gap_eV": 1.28, "onset_of_direct_absorption_at_10_per_μm_eV": 5.32, "direct_absorption_at_589_nm_per_μm": 0, "efficiency_of_an_ideal_solar_cell_0.5_μm_thick_by_direct_absorption_percent": 0.9}, "structure": {"cell": {"a": 8.673, "b": 11.438, "c": 8.819, "beta": 109.06}, "sites": [["K", "4e", 0, 0.3568, 0.25], ["Mn", "4e", 0, 0.6933, 0.25], ["Cr", "4a", 0, 0, 0], ["Cl", "4e", 0, 0.0792, 0.25], ["Cl", "8f", 0.1288, 0.1832, 0.6104], ["Cl", "8f", 0.1772, 0.4204, 0.9567]], "relaxed_in": "r²SCAN+U+rVV10 (U = 1.7 eV on Mn and 1 eV on Cr)", "starting_structure": "a calculated one from the Alexandria database"}, "ground_state": {"method": "r²SCAN+U+rVV10", "program": "dft", "energy_above_hull_meV_per_atom": 50, "magnetic_order": "ferrimagnetic"}, "notes_on_the_results": {"notes": ["Every transition is moved up by 1.66 eV, which makes the least direct gap 3.14 eV, as in HSE06. The band gap in HSE06 is 3.09 eV, and without phonons nothing is absorbed between the two.", "The transition across r²SCAN+U+rVV10's least direct gap, at the zone-boundary point k = (0.5, 0.5, 0), is forbidden or nearly so: its Kane energy 2|p|²/m is under 0.01 eV. No transition at that point up to 3.0 eV higher has a mean Kane energy of 1 eV.", "Direct absorption that is under 1 per μm, but can still matter in a thick piece, begins at the least direct gap of 3.14 eV.", "Some polarisation reaches 1 per μm at 3.35 eV, but from 3.76 to 4.35 eV none does, and only at 4.42 eV do they all. The first polarisation lies at 13° from c and the last at 9° from a, 67° apart. In between, the strongest absorption falls back to 0.07 per μm, at 4.16 eV.", "Up to 10 eV, the mean ε₂, smoothed by 0.1 eV, has peaks of 0.23 at 4.4 eV, 0.74 at 5.4 eV and 3.1 at 7.9 eV.", "Sunlight (AM1.5G) offers 1.4 mA/cm² above the band gap of 3.09 eV, of which a film 500 nm thick on a mirror, with no reflection at its front, absorbs 0.4. With only the radiative loss of a perfect absorber with that gap, a film's efficiency would be 0.9%. That is as uncertain as the absorption near the edge.", "The shift exceeds the gap that it corrects, so the strength of the absorption near the edge is uncertain. Where that absorption is strong, the index is uncertain too, even at long wavelengths. In a magnet one shift for all transitions is crude, and those within an ion's own shell, which colour many such crystals, are missing.", "A weaker band lies below the main absorption, and the onset at 1 per μm may be either's."]}, "run_times": {"this_property": ["HSE06 single point with band energies (16 atoms, 18 k-points, bands at 5 k-points, spin-polarised): 67 s on 16 vCPUs (Intel Xeon).", "r²SCAN+U+rVV10 single point with independent-particle optics (16 atoms, 96 k-points, 48-point k-mesh for the optics, 169 bands, k·p interpolation between the k-points, spin-polarised): 88 s on 16 vCPUs (Intel Xeon).", "r²SCAN+U+rVV10 single point with independent-particle optics (16 atoms, 96 k-points, 1 k-point for the optics, 45 empty bands, spin-polarised): 89 s on 16 vCPUs (Intel Xeon).", "Together these used 65 vCPU-minutes."]}}